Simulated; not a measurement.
{"formula": "ScNiZn", "space_group": "Pnma", "property": "plasma frequency and Fermi velocity", "method": {"name": "r²SCAN", "program": "The DFT code and BoltzTraP2 26.3.1", "known_error": "In our tests on 28 metals, its plasma frequencies missed the measured ones by 13% in the median and were mostly too high, most of all in the magnets Fe and FeSn, at 1.7 and 2.6 times the measured."}, "notes": ["BoltzTraP2 interpolated the bands from 495 irreducible k-points. The sums over the Fermi surface are at 300 K, without spin–orbit coupling. The plasma frequency is Drude's, unscreened. All electrons are taken to have one mean free path λ, which isn't calculated. Correlations that make electrons heavier are left out."], "structure": {"cell": {"a": 6.297, "b": 3.809, "c": 7.643}, "sites": [["Sc", "4c", 0.0418, 0.25, 0.1805], ["Ni", "4c", 0.251, 0.25, 0.8682], ["Zn", "4c", 0.1384, 0.25, 0.5572]], "relaxed_in": "r²SCAN", "starting_structure": "a calculated one from the Open Quantum Materials Database"}, "values": {"plasma_frequency_eV": 3.91, "rms_fermi_velocity_1e5_m_per_s": 4.2, "resistivity_times_mean_free_path_1e-16_ohm_m2": 14.4, "lowest_plasma_frequency_eV": 2.69, "highest_plasma_frequency_eV": 4.88, "resistivity_times_mean_free_path_along_best_axis_1e-16_ohm_m2": 9.09, "resistivity_times_mean_free_path_along_worst_axis_1e-16_ohm_m2": 31.6}, "ground_state": {"method": "r²SCAN", "program": "dft", "energy_above_hull_meV_per_atom": 20, "magnetic_order": "none"}, "notes_on_the_results": {"notes": ["The plasma frequency is 4.88 eV along b, 3.83 along a and 2.69 along c, with a root mean square of 3.91. On their own k-mesh, these sums have 0.50 states per eV and atom at the Fermi level.", "The resistivity times λ is 9.09 × 10⁻¹⁶ Ω m² along b, 15.1 along a and 31.6 along c, with a harmonic mean of 14.4.", "The remaining notes are on the crystal's structure and ground state.", "The crystal lies 20 meV per atom above another structure of this formula, one built by analogy with a form of ScPdZn, in space group Cmcm."]}, "run_times": {"this_property": ["r²SCAN single point with band energies, 5 runs (12 atoms, 240 k-points): from 16 s (bands at 212 k-points) to 21 s (bands at 495 k-points) on 16 vCPUs, summing to 93 s.", "BoltzTraP2, band interpolation and Boltzmann transport, 3 runs (12 atoms, 8 bands): from 4 s (84 irreducible k-points) to 6 s (495 irreducible k-points) on 4 vCPUs (AMD EPYC), summing to 15 s.", "Together these used 26 vCPU-minutes."]}}